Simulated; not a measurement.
{"formula": "Mn2Hg5", "space_group": "P4/mbm", "property": "magnetocrystalline anisotropy and orbital moments", "method": {"name": "r²SCAN with spin–orbit coupling, in the projected form, by second variation, summed by tetrahedra, without the spins' canting", "program": "dft", "known_error": "On 20 ferromagnetic metals in our tests, given their measured structures and orders, it had the measured easy direction for 16 and the anisotropy constant within a factor of two for 10, but another order can reverse its sign. r²SCAN has no unique form for spins that can tilt. On 60 random magnets with small cells, in the DFT code but with smearing, older PAW data and coarser k-meshes, the spin–orbit part in its multicollinear form, which we trust less, differed from the projected form's by a median of 21%, and had the other sign for 6."}, "notes": ["With so heavy an element, second variation can be a third off a self-consistent result.", "The anisotropy is for 0 K, and includes the dipolar energy. We haven't tested the orbital moments against measurements.", "The remaining notes are on the crystal's structure and ground state.", "r²SCAN can give a metal moments that are too large, or that the real one lacks, and can choose the wrong order."], "values": {"anisotropy_constant_MJ_per_m3": -4.26, "anisotropy_energy_meV_per_magnetic_atom": -1.9, "easy_plane_at_right_angles_to": "c", "direction_is_clear_of_the_k_point_error": true, "orbital_moments_μB": {"spins along c": {"Mn": -0.032}, "spins along a": {"Mn": -0.037}}}, "structure": {"cell": {"a": 9.846, "c": 3.024}, "sites": [["Mn", "4g", 0.1798, 0.6798, 0], ["Hg", "2c", 0, 0.5, 0.5], ["Hg", "8j", 0.0638, 0.2038, 0.5]], "relaxed_in": "r²SCAN", "starting_structure": "a measured one from the Crystallography Open Database"}, "ground_state": {"method": "r²SCAN", "program": "dft", "energy_above_hull_meV_per_atom": null, "magnetic_order": "antiferromagnetic"}, "notes_on_the_results": {"notes": ["In the calculated order, spins are opposed in all of the Mn–Mn pairs at 3.02 Å. The real crystal's pattern can be another.", "Spin–orbit coupling is added to the collinear state by second variation. In r²SCAN the spin moments within atomic spheres are Mn ±4.28 μB.", "The spins lie in the plane at right angles to c. Along c they cost 1.95 meV per magnetic atom more, so K = −4.26 MJ/m³, to within about 0.01 from the k-points and how they are summed.", "In meV per magnetic atom, the energy along a less that along c is made of −1.83 from spin–orbit coupling in second variation with smearing, +0.00 from removing the smearing and −0.11 from the dipolar fields between the atoms (without a sample's shape). Half the change in each element's spin–orbit energy is Mn +0.06, Hg −1.66. That splits what two elements cause together equally between them, and would add up to the first part if second order were exact.", "Orbital moments are means over a site's atoms, projected on orthogonalised (Löwdin) atomic orbitals, in second variation, and positive where parallel to the atom's spin.", "The dipolar part is summed over the spin density of the run without spin–orbit coupling. It leaves out each atom's field on itself, taking an atom to be all the points that lie nearest to it.", "In its projected form, r²SCAN sees the spin density only along the direction that is being tested, so a tilt of the spins away from that direction has no exchange field. Symmetry lets the spins cant when they lie along some of these directions. The projected form leaves out the energy of that canting, which can exceed the whole anisotropy, and reverse its sign.", "The finest k-mesh has 512 points. The directions' energies are summed on it by tetrahedra, which have no smearing but converge more slowly with the k-mesh. The density, the spin and orbital moments and the elements' shares have a Gaussian smearing of 0.1 eV. The PAW data and the cutoff, of 528 eV, are the defaults of the DFT code.", "The remaining notes are on the crystal's structure and ground state.", "The energy above the hull isn't given."]}, "run_times": {"this_property": ["r²SCAN single point (28 atoms, 64 k-points, spin-polarised): 21 s on 16 vCPUs (Intel Xeon).", "NumPy and SciPy, dipolar sum over the spin density: 10 s on 16 vCPUs (Intel Xeon).", "r²SCAN single point with force-theorem magnetic anisotropy, continued from the converged state, 2 runs (28 atoms, 64 k-points, spin-polarised): 1.8 min and 4.6 min (512-point k-mesh for the non-self-consistent bands) on 16 vCPUs (Intel Xeon).", "Together these used 1.8 vCPU-hours."]}}